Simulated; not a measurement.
{"formula": "MnTa2O6", "space_group": "Pbcn", "property": "lattice thermal conductivity", "of": {"temperature_K": 600}, "method": {"name": "the phonons' Boltzmann equation with three-phonon, four-phonon and isotope scattering but none by spins, and wave-like tunnelling between branches, on forces from r²SCAN+U", "program": "The DFT code, phono3py 4.13 and FourPhonon 1.3, with our own scripts for the force constants", "known_error": "In our test of r²SCAN near 300 K on 44 crystals that are bonded in three dimensions, it lay typically 13% above single crystals' measured values and 50% above polycrystals', and one in ten was off by a factor of 2. None of those was a metal or a magnet, or held hydrogen."}, "notes": ["The conductivity is a mean over directions, for the perfect lattice as it is at 0 K, whether or not that survives to this temperature.", "The force constants were fitted to the forces in 40 randomly displaced supercells, with Born charges found by perturbation theory with PBEsol+U, on the crystal as relaxed in that, with a U of 3.9 eV on Mn.", "The forces are those of the antiferromagnetic state that was calculated, at 0 K. Heat that the spins carry is left out, and so is their scattering of phonons. That scattering would lower the lattice's part, above all where the spins are disordered. In our test at 300 K, MnF₂, MnO and MnTe, and NiO and Fe₂O₃ with a U, came out at 0.7 to 1.4 times their measured conductivities, but Cr₂O₃ at 3.4 times.", "The strongest bonds set the cubic forces' share, which says little of a loosely held atom.", "The carriers' medians are weighted by the heat that each mode carries, and that of the free path needn't be the product of the other two. These medians follow whichever modes still carry the heat, so more scattering can raise them.", "Branches are counted from the lowest at each wavevector.", "The phonons' mesh has 147 wavevectors, and a listed mode's share of the heat is that of all its equivalent wavevectors together. The modes nearest Γ also stand for the longer waves that the mesh misses, so their shares, and those of the lowest frequencies, depend on the mesh.", "Tunnelling between branches is in the conductivity, and is left out of the shares of the heat and of the medians.", "The grains' walls are taken to scatter every phonon. The values by axis within one grain have the bulk crystal's tunnelling.", "The heat capacity and the diffusivity too are the vibrations' alone.", "Wavevectors q are in the reciprocal axes of the conventional cell.", "The values leave out spin–orbit coupling.", "The remaining notes are on the crystal's structure and ground state.", "In our tests on oxides of divalent Mn or Ni, the gap in r²SCAN with a U was mostly too narrow, by up to 1.8 eV.", "r²SCAN+U can choose the wrong magnetic order, or give one to a crystal that really has none."], "structure": {"cell": {"a": 14.458, "b": 5.787, "c": 5.091}, "sites": [["Mn", "4c", 0, 0.1732, 0.25], ["Ta", "8d", 0.1624, 0.3234, 0.7354], ["O", "8d", 0.0821, 0.1172, 0.5956], ["O", "8d", 0.0996, 0.4014, 0.0589], ["O", "8d", 0.2442, 0.3716, 0.4101]], "relaxed_in": "r²SCAN+U (U = 1.7 eV on Mn)", "starting_structure": "a measured one from the Crystallography Open Database"}, "values": {"conductivity_W_per_m_K": 3.0, "conductivity_by_axis_W_per_m_K": {"a": 2.4, "b": 2.6, "c": 4.0}, "isotopically_pure_conductivity_W_per_m_K": 3.0, "conductivity_in_100_nm_grains_W_per_m_K": 2.5, "conductivity_by_axis_within_one_100_nm_grain_W_per_m_K": {"a": 2.0, "b": 2.2, "c": 3.3}, "frequency_below_which_heat_is_carried_in_100_nm_grains_cm-1": {"50%": 67, "90%": 309}, "percent_of_heat_by_the_lowest_three_branches_in_100_nm_grains": 52, "lattice_thermal_diffusivity_mm2_per_s": 0.93, "isochoric_heat_capacity_MJ_per_m3_K": 3.22, "heat_carriers": {"median_free_path_nm": 16, "median_speed_km_per_s": 2.5, "median_lifetime_ps": 5.4, "percent_of_heat_capacity_that_carries_half_the_heat": 0.71}, "frequency_below_which_heat_is_carried_cm-1": {"50%": 57, "90%": 234}, "percent_of_heat_by_frequency_cm-1": {"0 to 50": 40, "50 to 100": 36, "100 to 150": 7, "150 to 200": 5, "200 to 250": 2, "250 to 300": 2, "300 to 350": 2, "350 to 400": 1, "400 to 450": 1, "over 450": 4}, "percent_of_heat_by_branch": {"1": 26, "2": 19, "3": 15, "4": 4, "5": 7, "6": 3, "7 to 108": 26}, "modes_that_carry_the_most_heat": [{"branch": 1, "at": "q = (1/3, 1/7, 0)", "equivalent_wavevectors": 4, "frequency_cm-1": 29, "speed_km_per_s": 2.5, "lifetime_ps": 41, "percent_of_heat": 4.5}, {"branch": 1, "at": "q = (1/3, 0, 1/7)", "equivalent_wavevectors": 4, "frequency_cm-1": 34, "speed_km_per_s": 2.6, "lifetime_ps": 30, "percent_of_heat": 4.0}, {"branch": 3, "at": "q = (0, 0, 1/7)", "equivalent_wavevectors": 2, "frequency_cm-1": 53, "speed_km_per_s": 4.8, "lifetime_ps": 12, "percent_of_heat": 3.4}, {"branch": 1, "at": "q = (1/3, 1/7, 1/7)", "equivalent_wavevectors": 8, "frequency_cm-1": 40, "speed_km_per_s": 2.7, "lifetime_ps": 13, "percent_of_heat": 3.1}, {"branch": 3, "at": "q = (1/3, 0, 0)", "equivalent_wavevectors": 2, "frequency_cm-1": 40, "speed_km_per_s": 4.7, "lifetime_ps": 12, "percent_of_heat": 2.7}, {"branch": 1, "at": "q = (0, 0, 1/7)", "equivalent_wavevectors": 2, "frequency_cm-1": 29, "speed_km_per_s": 3.0, "lifetime_ps": 24, "percent_of_heat": 2.7}, {"branch": 1, "at": "q = (0, 1/7, 1/7)", "equivalent_wavevectors": 4, "frequency_cm-1": 37, "speed_km_per_s": 2.8, "lifetime_ps": 18, "percent_of_heat": 2.6}, {"branch": 2, "at": "q = (0, 1/7, 0)", "equivalent_wavevectors": 2, "frequency_cm-1": 25, "speed_km_per_s": 3.0, "lifetime_ps": 26, "percent_of_heat": 2.4}], "heat_capacity_weighted_anharmonic_linewidth_percent_of_frequency": 3.7, "cubic_forces_at_classical_thermal_displacements_percent_of_harmonic": 21, "four_phonon_percent_of_heat_carrying_phonons_scattering": 7, "tunnelling_percent_of_conductivity": 23}, "ground_state": {"method": "r²SCAN+U", "program": "dft", "energy_above_hull_meV_per_atom": 0, "magnetic_order": "antiferromagnetic"}, "notes_on_the_results": {"notes": ["The conductivity would be 6% higher without four-phonon scattering, and unchanged in the relaxation-time approximation.", "Our own correction for the longest sound waves, which phono3py's mesh samples poorly, gives 13% of the conductivity.", "Tunnelling isn't calculated again for the mean values without four-phonon scattering, with one isotope of each element and in grains, but is held at 0.69 W/(m K).", "By the fitted force constants, the lowest optical mode at Γ is 55 cm⁻¹, moving the atoms mostly along b, with 82% of its kinetic energy on Ta and 18% on O; and the lowest mode of the waves that double the cell, at q = (1/2, 0, 0), is 33 cm⁻¹, moving the atoms mostly along b, with 73% of its kinetic energy on Ta and 18% on O. Under 40 cm⁻¹ the fit can be off by tens of cm⁻¹, and can hide a weak instability.", "A separate calculation of its harmonic spectrum, by frozen waves, found no imaginary mode at its own wavevectors."]}, "run_times": {"this_property": ["Drawing of randomly displaced supercells: 4 s on 4 vCPUs (AMD EPYC).", "r²SCAN+U single point, 44 runs (spin-polarised): from 18 s (108 atoms, 2 k-points) to 2.8 min (180 atoms, 6 k-points) on 16 vCPUs (AMD EPYC), summing to 42 min.", "PBEsol+U single point (36 atoms, 24 k-points, spin-polarised): 47 s on 4 vCPUs (AMD EPYC).", "PBEsol+U single point (36 atoms, 100 k-points, spin-polarised): 39 s on 16 vCPUs (AMD EPYC).", "PBEsol+U relaxation (36 atoms, 24 k-points, spin-polarised, 5 steps): 26 s on 16 vCPUs (AMD EPYC).", "PBEsol+U single point with band energies, 4 runs (36 atoms, 100 k-points, spin-polarised): from 38 s (bands at 15 k-points) to 77 s (bands at 49 k-points) on 16 vCPUs (AMD EPYC), summing to 3.8 min.", "PBEsol+U DFPT permittivity and Born charges with their ground state (36 atoms, 24 k-points, 96-point k-mesh for the field's response in a reduced basis, spin-polarised): 7.9 min on 16 vCPUs (AMD EPYC).", "phono3py and FourPhonon, phonon Boltzmann transport with three-phonon scattering and randomly sampled four-phonon processes, after a fit of force constants to given forces (36 atoms, 147 three-phonon q-points): 11 min on 16 vCPUs (AMD EPYC).", "Together these used 18 vCPU-hours."]}}